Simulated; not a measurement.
{"material": "amorphous SiO₂/largely crystalline HfO₂ with an oxide layer of 75% Ra and 25% Y", "family": "dipole layers between amorphous silica and largely crystalline hafnia", "design": {"dopant": "Ra", "codopant": "Y", "share": 25}, "added_cations_1e14_per_cm2": {"Ra": 5.44, "Y": 1.81}, "method": "Learned potentials made this structure. NEP89 quenched the two films, and PET-MAD relaxed them, and then, with every mass set to 25 u, melted the middle of the stack at 5000 K, held it at 3200 K for 4.5 ps, cooled it to 1400 K in 9 ps and then to 100 K, and relaxed it. r²SCAN at 500 eV (PAW, Γ point, dipole correction) then relaxed it for up to 12 steps, towards 0.12 eV/Å. Atoms tagged 0 stayed where the potentials put them, and those tagged 2 moved as one body. The undoped stacks' and crystalline oxides' values were calculated beforehand in the DFT code, with the same PAW files. A threshold shift is the vacuum step of a blank, which is the same stack with a layer of HfO₂, less this stack's.", "check_against_measurements": "This method missed its check: for six elements, differences between mean shifts were 0.32 V off, where 0.25 was allowed and predicting no change gives 0.44. That supports a large change's direction, and not its size. The other quantities are unchecked. No measured shift was compared for Ra. Measured with Y alone, in other stacks: −0.14 V for 0.1 nm of its oxide, and −0.22 V for 0.7 nm (Zheng et al., IEEE Transactions on Electron Devices, 2022).", "limits": "There is no silicon channel, gate metal or fixed charge, and the layer was put at the interface by hand. The potentials have no explicit long-range electrostatics. PET-MAD's energies favour large dipoles more than r²SCAN's do, so it probably exaggerates differences between layers. The slab's free faces can set its gap. The melt's height is fixed by an assumed volume for each oxide, which the added thickness mostly repeats.", "note": "This is one small glass. Its step scatters from glass to glass by 0.6 to 1.2 V, depending on the layer, so only the mean of many is a prediction. A state's shares are as the DFT code divides it among the atoms, and another division would give other shares.", "zero_of_the_shifts": "The blank only adds HfO₂ to HfO₂, which should shift nothing, yet its vacuum step lies 0.26 ± 0.05 V from that of the stack with no layer, for an unknown cause. So the zero of these shifts is unsure by about that much, and those from the blank were mostly more negative than the measured ones.", "threshold_shift_of_all_cells_V": {"mean": -0.952, "standard_error": 0.089, "cells": 128, "mean_from_the_stack_with_no_layer": -0.687}, "r2SCAN": {"vacuum_step_hafnia_less_silica_eV": -2.01, "slab_gap_eV": 4.246, "highest_filled_state_shares": {"O": 0.95, "Si": 0.03, "Hf": 0.01, "Ra": 0.0, "Y": 0.01}, "lowest_empty_state_shares": {"O": 0.41, "Si": 0.0, "Hf": 0.55, "Ra": 0.04, "Y": 0.0}, "threshold_shift_V": 1.003, "largest_force_left_eV_per_angstrom": 0.089, "dopants": {"Ra": {"effective_coordination_number": 6.17, "oxygen_bond_angstrom": 2.819, "share_of_its_oxygens_on_Si": 0.47, "share_of_its_oxygens_on_Hf": 0.66}, "Y": {"effective_coordination_number": 4.67, "oxygen_bond_angstrom": 2.222, "share_of_its_oxygens_on_Si": 0.8, "share_of_its_oxygens_on_Hf": 0.2}}, "Si_O_Si_bridges": 42, "oxygens_on_one_Si": 13, "O_O_bonds": 0}, "structure_from_the_learned_potentials": {"cell_angstrom": [10.5, 10.5, 30.0], "elements": "O Si O Si O O O O O O Si O Si O O O O Si O Si O O O Si O O Si O O O O Si Si Si O O Si O Si O O O O O O O Si Si Si O Si O Si Si O Si O O O O Si O Si Si O O O O O O Si O O Hf O O Hf Hf Hf Hf O Hf O O Hf O Hf Hf Hf Hf O Hf O O O Hf O O Hf Hf O O O O O O O O O O O Hf Hf O O O O O Hf O Hf Hf O Hf Hf O O O Hf O O O O O O O Hf O O O O O O O Ra O Ra Ra O O O Y Ra O O Y Ra Ra O O O", "tags": "01110011101001001010010001100110000011100011000111010000011110111111101121121222211212222111122112211222212212121121222121121112222112111112121111111111111111111", "positions_angstrom": [[3.092, 1.121, 7.676], [7.457, 8.687, 11.067], [5.41, 5.776, 9.86], [4.866, 9.611, 12.465], [2.183, 6.984, 5.885], [3.866, 6.94, 7.925], [1.691, 2.249, 9.628], [0.038, 6.402, 10.757], [5.45, 0.649, 12.299], [9.058, 6.115, 8.594], [1.986, 9.886, 11.266], [5.565, 9.463, 7.517], [1.804, 0.98, 8.641], [9.073, 8.585, 10.511], [3.583, 2.873, 5.862], [0.832, 9.074, 6.523], [7.653, 4.396, 10.249], [8.568, 6.41, 7.084], [1.856, 10.226, 9.689], [7.041, 9.083, 8.079], [3.903, 4.361, 8.159], [9.543, 7.812, 12.947], [1.005, 6.893, 8.196], [4.42, 4.039, 6.645], [9.868, 6.897, 6.194], [6.081, 8.606, 12.106], [6.942, 1.07, 11.725], [9.535, 0.22, 5.515], [8.294, 2.97, 8.144], [9.629, 2.646, 10.411], [3.545, 9.519, 11.541], [8.001, 0.454, 6.048], [0.483, 0.132, 6.25], [3.167, 1.306, 6.071], [6.786, 10.088, 5.31], [8.024, 4.979, 6.461], [4.4, 7.426, 14.301], [8.36, 9.019, 16.954], [8.31, 0.135, 17.171], [7.524, 7.674, 7.325], [7.779, 2.079, 5.869], [0.487, 0.898, 7.697], [6.763, 8.949, 9.639], [7.455, 6.843, 11.33], [7.997, 10.326, 7.577], [5.934, 3.531, 6.851], [3.774, 6.914, 6.281], [8.14, 2.942, 9.748], [0.64, 3.314, 10.183], [2.817, 5.822, 10.123], [7.532, 3.424, 6.793], [3.753, 6.634, 13.088], [3.947, 5.738, 9.032], [5.308, 9.598, 5.92], [4.627, 8.132, 5.569], [0.841, 7.464, 6.672], [4.285, 0.281, 5.503], [7.077, 1.804, 10.264], [7.503, 2.258, 12.717], [1.187, 8.422, 11.558], [6.99, 3.705, 13.338], [4.343, 5.45, 5.817], [0.061, 6.0, 9.146], [6.628, 5.491, 10.866], [6.74, 0.7, 17.273], [1.116, 3.838, 11.639], [1.352, 0.338, 12.399], [0.495, 4.462, 9.074], [9.328, 1.01, 16.296], [1.712, 0.873, 5.438], [10.125, 7.857, 11.441], [4.353, 9.111, 13.972], [3.773, 3.214, 22.683], [9.517, 7.306, 17.34], [7.456, 3.184, 19.165], [8.974, 8.46, 24.638], [1.679, 8.412, 18.901], [10.271, 3.209, 24.266], [2.359, 8.462, 23.165], [5.023, 3.21, 24.268], [6.494, 10.21, 22.876], [6.627, 1.244, 19.336], [7.747, 1.39, 21.042], [9.023, 6.709, 22.68], [9.366, 10.373, 20.663], [8.974, 1.462, 24.638], [10.27, 6.709, 24.266], [10.272, 10.209, 24.267], [7.608, 1.46, 23.162], [1.94, 5.68, 15.725], [2.934, 8.429, 20.883], [3.528, 3.2, 20.485], [2.428, 3.552, 18.841], [9.023, 10.208, 22.681], [3.725, 8.462, 24.641], [6.459, 5.124, 19.25], [8.755, 6.555, 15.737], [3.724, 4.966, 24.642], [2.358, 4.963, 23.166], [9.023, 6.644, 20.592], [5.92, 7.124, 14.748], [0.915, 4.96, 24.688], [3.724, 1.463, 24.641], [8.974, 4.961, 24.639], [1.246, 6.712, 22.877], [1.073, 6.166, 14.099], [9.024, 3.21, 22.68], [6.167, 8.459, 24.686], [2.449, 4.989, 21.008], [6.496, 3.209, 22.877], [0.706, 8.513, 17.136], [5.022, 10.209, 24.267], [1.043, 5.034, 19.179], [4.937, 4.657, 20.492], [6.166, 1.459, 24.689], [10.136, 3.599, 18.682], [1.245, 3.21, 22.879], [1.245, 10.212, 22.878], [7.609, 4.96, 23.163], [10.306, 1.664, 20.612], [2.358, 1.461, 23.166], [3.859, 6.511, 20.556], [8.336, 8.51, 20.951], [7.608, 8.46, 23.163], [3.843, 10.282, 20.454], [2.656, 6.581, 18.899], [7.748, 5.052, 21.004], [3.773, 10.211, 22.682], [5.022, 6.709, 24.266], [6.494, 6.709, 22.876], [3.774, 6.713, 22.682], [10.287, 4.96, 20.782], [5.708, 10.044, 19.933], [0.916, 8.46, 24.69], [8.612, 0.349, 18.799], [2.707, 1.395, 21.02], [9.117, 3.257, 20.483], [3.095, 9.851, 18.616], [0.072, 7.056, 19.33], [0.916, 1.459, 24.69], [8.153, 6.37, 18.666], [6.166, 4.959, 24.688], [5.5, 6.949, 19.557], [0.517, 9.654, 19.889], [5.595, 8.306, 17.328], [7.854, 10.251, 11.758], [4.524, 2.776, 16.362], [0.987, 8.935, 14.455], [8.38, 4.487, 13.71], [6.174, 3.423, 14.666], [6.22, 4.764, 12.318], [7.813, 6.644, 13.737], [0.946, 1.388, 18.149], [5.916, 4.697, 17.448], [4.749, 1.95, 19.423], [2.05, 5.863, 12.039], [8.348, 3.931, 16.517], [10.453, 2.371, 13.345], [3.413, 7.188, 15.634], [0.526, 5.688, 17.172], [2.33, 3.832, 15.513]]}, "structure_after_r2SCAN": {"cell_angstrom": [10.5, 10.5, 30.0], "elements": "O Si O Si O O O O O O Si O Si O O O O Si O Si O O O Si O O Si O O O O Si Si Si O O Si O Si O O O O O O O Si Si Si O Si O Si Si O Si O O O O Si O Si Si O O O O O O Si O O Hf O O Hf Hf Hf Hf O Hf O O Hf O Hf Hf Hf Hf O Hf O O O Hf O O Hf Hf O O O O O O O O O O O Hf Hf O O O O O Hf O Hf Hf O Hf Hf O O O Hf O O O O O O O Hf O O O O O O O Ra O Ra Ra O O O Y Ra O O Y Ra Ra O O O", "tags": "01110011101001001010010001100110000011100011000111010000011110111111101121121222211212222111122112211222212212121121222121121112222112111112121111111111111111111", "positions_angstrom": [[3.092, 1.121, 7.676], [7.511, 8.689, 11.05], [5.415, 5.781, 9.852], [4.894, 9.582, 12.368], [2.183, 6.984, 5.885], [3.866, 6.94, 7.925], [1.686, 2.244, 9.625], [0.05, 6.396, 10.753], [5.458, 0.625, 12.21], [9.058, 6.115, 8.594], [2.052, 9.849, 11.206], [5.565, 9.463, 7.517], [1.804, 0.98, 8.641], [9.123, 8.601, 10.483], [3.583, 2.873, 5.862], [0.832, 9.074, 6.523], [7.656, 4.394, 10.226], [8.568, 6.41, 7.084], [1.858, 10.202, 9.641], [7.041, 9.083, 8.079], [3.903, 4.361, 8.159], [9.594, 7.852, 12.913], [1.005, 6.893, 8.196], [4.42, 4.039, 6.645], [9.868, 6.897, 6.194], [6.139, 8.602, 12.076], [6.95, 1.068, 11.688], [9.535, 0.22, 5.515], [8.294, 2.97, 8.144], [9.629, 2.638, 10.413], [3.619, 9.462, 11.392], [8.001, 0.454, 6.048], [0.483, 0.132, 6.25], [3.167, 1.306, 6.071], [6.786, 10.088, 5.31], [8.024, 4.979, 6.461], [4.476, 7.423, 14.234], [8.454, 9.175, 16.936], [8.426, 0.293, 17.116], [7.524, 7.674, 7.325], [7.779, 2.079, 5.869], [0.487, 0.898, 7.697], [6.79, 8.964, 9.636], [7.5, 6.846, 11.288], [7.997, 10.326, 7.577], [5.934, 3.531, 6.851], [3.774, 6.914, 6.281], [8.146, 2.938, 9.744], [0.644, 3.313, 10.198], [2.811, 5.811, 10.116], [7.532, 3.424, 6.793], [3.835, 6.546, 13.074], [3.947, 5.738, 9.032], [5.308, 9.598, 5.92], [4.627, 8.132, 5.569], [0.841, 7.464, 6.672], [4.285, 0.281, 5.503], [7.081, 1.794, 10.228], [7.499, 2.258, 12.682], [1.242, 8.405, 11.511], [7.042, 3.723, 13.327], [4.343, 5.45, 5.817], [0.063, 5.993, 9.147], [6.647, 5.501, 10.852], [6.867, 0.872, 17.228], [1.114, 3.817, 11.654], [1.474, 0.319, 12.342], [0.49, 4.453, 9.078], [9.429, 1.148, 16.199], [1.712, 0.873, 5.438], [10.177, 7.869, 11.414], [4.334, 9.089, 13.856], [3.941, 3.411, 22.63], [9.622, 7.476, 17.281], [7.563, 3.374, 19.104], [9.142, 8.658, 24.585], [1.803, 8.59, 18.824], [10.439, 3.407, 24.213], [2.527, 8.659, 23.112], [5.191, 3.407, 24.214], [6.662, 10.407, 22.822], [6.764, 1.409, 19.273], [7.886, 1.583, 20.988], [9.191, 6.906, 22.627], [9.516, 10.565, 20.593], [9.141, 1.66, 24.584], [10.438, 6.906, 24.212], [10.44, 10.406, 24.214], [7.776, 1.657, 23.109], [2.03, 5.761, 15.69], [3.07, 8.627, 20.836], [3.655, 3.39, 20.421], [2.563, 3.741, 18.79], [9.191, 10.406, 22.627], [3.893, 8.66, 24.588], [6.6, 5.339, 19.2], [8.891, 6.702, 15.69], [3.892, 5.164, 24.589], [2.526, 5.16, 23.113], [9.17, 6.838, 20.534], [6.011, 7.2, 14.674], [1.083, 5.157, 24.635], [3.892, 1.66, 24.587], [9.142, 5.159, 24.585], [1.414, 6.909, 22.824], [1.145, 6.243, 14.081], [9.192, 3.407, 22.626], [6.335, 8.656, 24.633], [2.583, 5.181, 20.968], [6.664, 3.407, 22.824], [0.822, 8.69, 17.079], [5.19, 10.406, 24.214], [1.17, 5.214, 19.132], [5.053, 4.843, 20.4], [6.334, 1.657, 24.635], [10.267, 3.779, 18.652], [1.413, 3.407, 22.825], [1.413, 10.409, 22.825], [7.777, 5.157, 23.109], [10.434, 1.855, 20.583], [2.526, 1.658, 23.113], [3.995, 6.708, 20.49], [8.479, 8.7, 20.923], [7.776, 8.658, 23.11], [3.972, 10.486, 20.363], [2.807, 6.771, 18.838], [7.892, 5.246, 20.969], [3.941, 10.408, 22.629], [5.19, 6.906, 24.213], [6.662, 6.907, 22.822], [3.942, 6.91, 22.629], [10.421, 5.147, 20.744], [5.846, 10.239, 19.921], [1.084, 8.658, 24.637], [8.764, 0.541, 18.735], [2.84, 1.59, 20.978], [9.248, 3.44, 20.408], [3.219, 10.042, 18.542], [0.226, 7.249, 19.308], [1.084, 1.656, 24.637], [8.295, 6.567, 18.634], [6.334, 5.156, 24.635], [5.644, 7.155, 19.548], [0.654, 9.844, 19.825], [5.728, 8.369, 17.226], [7.895, 10.265, 11.745], [4.63, 2.994, 16.495], [1.173, 8.958, 14.374], [8.457, 4.478, 13.665], [6.274, 3.456, 14.679], [6.265, 4.773, 12.305], [7.916, 6.651, 13.719], [1.085, 1.571, 18.084], [6.041, 5.031, 17.405], [4.885, 2.127, 19.393], [2.081, 5.801, 12.056], [8.481, 4.029, 16.465], [10.296, 2.197, 13.234], [3.508, 7.249, 15.587], [0.645, 5.869, 17.153], [2.392, 3.911, 15.537]]}, "run_times": ["melt and quench of 2 cells with the learned potential PET-MAD, 64 runs (161 atoms): 4,298 to 8,013 s each on 4 vCPUs (AMD EPYC).", "r²SCAN relaxation, 128 runs (161 atoms): 317 to 2,439 s each on 16 vCPUs (AMD EPYC, Intel Xeon).", "HSE06 single point, 4 runs (161 atoms): 705 to 939 s each on 16 vCPUs (AMD EPYC, Intel Xeon)."]}